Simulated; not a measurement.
{"formula": "Mn(H2SO4)2(HSO4)2", "space_group": "P2_1/c", "property": "lattice thermal conductivity", "of": {"temperature_K": 600}, "method": {"name": "the phonons' Boltzmann equation with three-phonon, four-phonon and isotope scattering but none by spins, and wave-like tunnelling between branches, on forces from r²SCAN+U+rVV10", "program": "The DFT code, phono3py 4.13 and FourPhonon 1.3, with our own scripts for the force constants", "known_error": "In our tests near 300 K, some in PBEsol, crystals that were too anharmonic for this method or had imaginary modes came out at 0.3 to 4 times the measured value."}, "notes": ["The crystal is taken as perfectly ordered, and any mixing of its elements on one kind of site, as in a solid solution, would usually lower the conductivity, and greatly if their masses differ widely.", "The forces are those of the ferromagnetic state that was calculated, at 0 K. Heat that the spins carry is left out, and so is their scattering of phonons. That scattering would lower the lattice's part, above all where the spins are disordered. In our test at 300 K, MnF₂, MnO and MnTe, and NiO and Fe₂O₃ with a U, came out at 0.7 to 1.4 times their measured conductivities, but Cr₂O₃ at 3.4 times.", "An element's sites are numbered in the order in which the structure lists them.", "Wavevectors q are in the reciprocal axes of the conventional cell.", "The remaining notes are on the crystal's structure and ground state.", "In our tests on oxides of divalent Mn or Ni, the gap in r²SCAN with a U was mostly too narrow, by up to 1.8 eV.", "r²SCAN+U+rVV10 can choose the wrong magnetic order, or give one to a crystal that really has none."], "caution": "Some of these results are doubtful; see the notes after them.", "values": {"conductivity_W_per_m_K": null}, "structure": {"cell": {"a": 5.104, "b": 15.274, "c": 7.752, "beta": 104.93}, "sites": [["Mn", "2a", 0, 0, 0], ["H", "4e", 0.1539, 0.2267, 0.7915], ["H", "4e", 0.2745, 0.5254, 0.0875], ["H", "4e", 0.4566, 0.7404, 0.8662], ["S", "4e", 0.1407, 0.6698, 0.2498], ["S", "4e", 0.4173, 0.0858, 0.7497], ["O", "4e", 0.0258, 0.1137, 0.1726], ["O", "4e", 0.0328, 0.2429, 0.3584], ["O", "4e", 0.2855, 0.6302, 0.1335], ["O", "4e", 0.2678, 0.0397, 0.5734], ["O", "4e", 0.3005, 0.0576, 0.8925], ["O", "4e", 0.2947, 0.5661, 0.7144], ["O", "4e", 0.3378, 0.7151, 0.4079], ["O", "4e", 0.36, 0.179, 0.7071]], "relaxed_in": "r²SCAN+U+rVV10 (U = 1.7 eV on Mn)", "starting_structure": "a calculated one from the Materials Project"}, "ground_state": {"method": "r²SCAN+U+rVV10", "program": "dft", "energy_above_hull_meV_per_atom": 0, "magnetic_order": "ferromagnetic", "kind_of_order_is_decided_in_this_method": false}, "notes_on_the_results": {"notes": ["The conductivity isn't settled, since the calculation gives its phonons a mean width of 31.3% of their frequencies, counting none as over 100%, which is too wide for the method, whose limit is 8%. That width may be the method's error, since the crystal has stiff bonds, with phonons up to 3204 cm⁻¹, and where such bonds swing, as in a molecular ion, this method can overstate four-phonon scattering. Without four-phonon scattering, whose calculated rates are unsure once they are so high, the mean width would be 6.5%. The fitted force constants give no imaginary phonon.", "Much of the heat would pass by tunnelling between modes, which this method overestimates in a crystal of weakly bound layers, chains or molecules. The solution itself came to 1.46 W/(m K), as a mean over directions. That and the figures below may be far off, and count as no values. In our tests, crystals that were too anharmonic mostly came out at 0.4 to 0.9 times their measured conductivities, but CuI at 4 times. The force constants were fitted to the forces in 70 randomly displaced supercells, with Born charges found by perturbation theory with PBEsol+U, on the crystal as relaxed in that, with a U of 3.9 eV on Mn.", "By direction, the solution came to 1.45 W/(m K) along a, 1.80 along b and 1.26 along c, and its principal values are 0.99, 1.58 and 1.80. The lowest lies 28° from the normal to a and b. The lowest isn't settled, since much of it is tunnelling between modes, which this method overestimates across weakly bound layers or chains. The middle principal value, 1.58, may be too high, since 94% of it is tunnelling between modes, which this method overestimates across weakly bound chains or molecules.", "The heat capacity is 2.89 MJ/(m³ K). In displacements as large as classical thermal motion's, the cubic forces are 20% of the harmonic ones. The strongest bonds set that figure, which says little of a loosely held atom. Over all the modes, most of which carry little heat, the phonons' widths are on average 31.3% of their frequencies, and would be 6.5% without four-phonon scattering. Four-phonon collisions make 55% of the scattering of those that carry the heat.", "Half of the heat is carried by phonons below 39 cm⁻¹, and nine tenths below 578, in a spectrum that reaches 3204 and whose widest gap runs from 1375 to 2697. Half is carried by free paths of over 0.64 nm, in modes that hold 0.88% of the heat capacity. Half is carried by phonons that are faster than 1.8 km/s, and half by those that live longer than 0.39 ps. These medians follow whichever modes still carry the heat, so more scattering can raise them.", "By frequency, in steps of 200 cm⁻¹ from zero, the shares of the heat are 77, 7, 6, 0, 2 and 4%, with 3% above 1200. By branch, counted from the lowest at each wavevector, the first 6 carry 19, 21, 9, 8, 2 and 2%, and the other 156 together 39%.", "These are the 8 modes with the largest shares of the heat on this mesh of 63 wavevectors, each with its number of equivalent wavevectors, its frequency, speed and lifetime, and their joint share: branch 2 at q = (0, 1/3, 0), ×2, 21 cm⁻¹, 2.7 km/s, 3.3 ps, 6.8%; branch 2 at q = (0, 0, 1/3), ×2, 32 cm⁻¹, 2.3 km/s, 1.3 ps, 4.4%; branch 1 at q = (0, 1/3, 1/3), ×4, 33 cm⁻¹, 1.8 km/s, 1.3 ps, 4.3%; branch 1 at q = (0, 1/3, 0), ×2, 14 cm⁻¹, 1.9 km/s, 3.7 ps, 3.9%; branch 3 at q = (1/7, 0, 0), ×2, 34 cm⁻¹, 2.9 km/s, 1.1 ps, 3.6%; branch 4 at q = (1/7, 1/3, 0), ×4, 39 cm⁻¹, 2.4 km/s, 1.1 ps, 3.3%; branch 2 at q = (0, 1/3, 1/3), ×4, 39 cm⁻¹, 1.8 km/s, 1.0 ps, 3.3%; branch 1 at q = (1/7, 0, 0), ×2, 25 cm⁻¹, 2.4 km/s, 1.3 ps, 3.0%. The modes nearest Γ also stand for the longer waves that the mesh misses, so their shares, and those of the lowest frequencies, depend on the mesh. The four-phonon rates are sampled at random, so the lifetime and share of a mode that is scattered mostly that way can be far off.", "It would be 16% higher without four-phonon scattering, the same with one isotope of each element, and the same by relaxation times. Tunnelling between modes gives 94% of it, or 1.4 W/(m K), which is left out of the shares of the heat above. In grains of 100 nm, whose walls scatter every phonon, it is 1.46 W/(m K), or 100% as much. That includes 1.4 W/(m K) of tunnelling, which was calculated again with the walls' scattering added to the modes' widths. Of the heat in those grains, tunnelling aside, half is carried below 40 cm⁻¹ and nine tenths below 581, and the lowest three branches carry 48%. Tunnelling isn't calculated again for the mean values without four-phonon scattering and with one isotope of each element, but is held at 1.4 W/(m K).", "By the fitted force constants, the lowest optical mode at Γ is 35 cm⁻¹, with 58% of its kinetic energy on O, 28% on S (14% on S2 and 14% on S1) and 14% on Mn; and the lowest mode of the waves that double the cell, at q = (0, 1/2, 0), is 21 cm⁻¹, with 58% of its kinetic energy on O, 29% on S (15% on S1 and 14% on S2) and 12% on Mn. Under 40 cm⁻¹ the fit can be off by tens of cm⁻¹, and can hide a weak instability. A mode can be low because its atoms are heavy, so these shares needn't show which atom is held most loosely.", "At 600 K its phonons are strongly damped. Heat then also shifts their frequencies, which is left out, and can change the value by a third or more. The widths and the four-phonon share may be too high, and the conductivity too low, since the crystal has stiff bonds, with phonons up to 3204 cm⁻¹, and where such bonds swing, as in a molecular ion, this method can overstate four-phonon scattering. Hydrogen's zero-point motion is large, and its effect on the force constants is left out. In our test, r²SCAN gave LiH 1.5 times its measured conductivity, and NaH 3 times a pressed pellet's.", "In its harmonic spectrum, by frozen waves, a mode at Γ or on the zone's boundary is too soft, beside the calculation's noise, to be sure of its frequency or that it's real.", "The remaining notes are on the crystal's structure and ground state.", "The magnetic order is undecided, since the lowest states are too close to rank with confidence.", "The gap depends on the order: in r²SCAN+U+rVV10 and on the same k-points, another state, with opposed spins and no net moment, has a gap that is 0.24 eV wider."]}, "run_times": {"this_property": ["Drawing of randomly displaced supercells: 10 s on 4 vCPUs (AMD EPYC).", "r²SCAN+U+rVV10 single point, 74 runs (spin-polarised): from 18 s (162 atoms, 2 k-points) to 1.8 min (216 atoms, 3 k-points) on 16 vCPUs, summing to 50 min.", "PBEsol+U single point (54 atoms, 20 k-points, spin-polarised): 17 s on 16 vCPUs (AMD EPYC).", "PBEsol+U relaxation, 3 runs (54 atoms, spin-polarised): from 17 s (16 k-points, 2 steps) to 57 s (20 k-points, 13 steps) on 16 vCPUs (AMD EPYC), summing to 1.8 min.", "PBEsol+U single point with band energies, 2 runs (54 atoms, 64 k-points, spin-polarised): 40 s (bands at 20 k-points) and 48 s (bands at 47 k-points) on 16 vCPUs (AMD EPYC).", "PBEsol+U DFPT permittivity and Born charges with their ground state (54 atoms, 16 k-points, further k-points of its own for the field's response, spin-polarised): 76 s on 16 vCPUs (AMD EPYC).", "phono3py and FourPhonon, phonon Boltzmann transport with three-phonon scattering and randomly sampled four-phonon processes, after a fit of force constants to given forces (54 atoms, 63 three-phonon q-points): 29 min on 16 vCPUs (Intel Xeon).", "Together these used 22 vCPU-hours."]}}